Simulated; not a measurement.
{"formula": "BaSn3Te4", "space_group": "Cmmm", "property": "electric field gradients and quadrupole couplings", "method": {"name": "r²SCAN+rVV10", "program": "dft", "known_error": "In our tests on 74 crystals, 83 quadrupole couplings of various elements lay typically 10% from the measured ones, and within 25% four times in five, though small ones can be far off."}, "notes": ["The gradients are for atoms at rest. Vzz is the tensor's principal value of largest size. A coupling is the size of eQVzz/h, for the isotope's tabulated quadrupole moment Q (Stone, IAEA, INDC(NDS)-0833, 2021). A site's number counts its element's sites in the structure's order.", "Spin–orbit coupling is left out, which can move the gradients at and beside Sn and Te. In our tests it moved some heavy elements' by next to nothing, and Bi's in Bi₂Se₃ by over half.", "The remaining notes are on the crystal's structure and ground state.", "The ground state's two gaps alone don't show whether spin–orbit coupling has inverted the bands.", "With spin–orbit coupling a gap in r²SCAN+rVV10 is usually too narrow, unless the bands are inverted, so it needn't be nearer the real one than the gap without."], "caution": "The crystal's structure or ground state is in some doubt; see the notes after the results.", "structure": {"cell": {"a": 9.276, "b": 13.056, "c": 4.595}, "sites": [["Ba", "2a", 0, 0, 0], ["Sn", "2b", 0.5, 0, 0], ["Sn", "4f", 0.25, 0.25, 0.5], ["Te", "4h", 0.2671, 0, 0.5], ["Te", "4i", 0, 0.2589, 0]], "relaxed_in": "r²SCAN+rVV10", "starting_structure": "a calculated one from the Alexandria database"}, "values": {"sites": {"Ba": {"Vzz_1e21_V_per_m2": -1.44, "asymmetry": 0.53, "Vzz_axis": "along a", "isotope": "137Ba", "quadrupole_coupling_size_MHz": 8.21, "highest_NQR_line_MHz": 4.29}, "Sn1": {"Vzz_1e21_V_per_m2": 0.97, "asymmetry": 0.12}, "Sn2": {"Vzz_1e21_V_per_m2": 1.4, "asymmetry": 0.68}, "Te1": {"Vzz_1e21_V_per_m2": 17.0, "asymmetry": 0.12}, "Te2": {"Vzz_1e21_V_per_m2": -17.6, "asymmetry": 0.06}}}, "ground_state": {"method": "r²SCAN+rVV10", "program": "dft", "energy_above_hull_meV_per_atom": 63, "magnetic_order": "none"}, "notes_on_the_results": {"notes": ["The remaining notes are on the crystal's structure and ground state.", "In r²SCAN+rVV10, a gap as narrow as this crystal's is often half the real one, or less."]}, "run_times": {"this_property": ["r²SCAN+rVV10 single point with electric field gradients (8 atoms, 128 k-points): 15 s on 4 vCPUs (AMD EPYC)."]}}